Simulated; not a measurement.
{"formula": "PmTbIn2Te4", "space_group": "P2/m", "property": "Bader charges", "method": {"name": "r²SCAN+rVV10, with Bader's analysis of the density", "program": "our DFT code", "known_error": "In our tests on ten compounds of lanthanides with 4f in the core, our DFT code's charge on the lanthanide was 0.03 to 0.08 e higher than VASP's, and no other element's differed by more."}, "notes": ["A Bader charge is not an oxidation state: in a salt it's usually smaller, and in an alloy it also counts how the atoms share the space.", "Our own script averages the atoms' charges, and gives any maximum of the density on a bond between two like atoms of a non-metal or metalloid to those atoms.", "Electrons between the atoms, as in an electride, count as an atom's unless the density has a maximum there.", "The values leave out spin–orbit coupling.", "The remaining notes are on the crystal's structure and ground state.", "Pm and Tb are calculated as trivalent, with their 4f electrons held in the core, so those moments and levels are left out. Their PAW files are pslibrary's, regenerated with an added f projector that was set by agreement with VASP.", "The ground state's values with spin–orbit coupling are our DFT code's without it, plus the changes that VASP finds in r²SCAN, since our DFT code can't add it with our PAW files that hold 4f electrons in the core."], "caution": "The crystal's structure or ground state is in some doubt; see the notes after the results.", "structure": {"cell": {"a": 7.65, "b": 4.414, "c": 8.414, "beta": 107.61}, "sites": [["Pm", "1a", 0, 0, 0], ["Tb", "1e", 0.5, 0.5, 0], ["In", "1f", 0, 0.5, 0.5], ["In", "1g", 0.5, 0, 0.5], ["Te", "2m", 0.2636, 0, 0.7762], ["Te", "2n", 0.2471, 0.5, 0.2268]], "relaxed_in": "r²SCAN+rVV10", "starting_structure": "a calculated one from the Alexandria database"}, "values": {"mean_charges_e": {"Pm": 1.71, "Tb": 1.73, "In": 0.56, "Te": -1.14}, "mean_basin_volumes_Å3": {"Pm": 20.8, "Tb": 18.7, "In": 29.4, "Te": 43.1}}, "ground_state": {"method": "r²SCAN+rVV10", "program": "our DFT code", "energy_above_hull_meV_per_atom": 28, "magnetic_order_without_4f_moments": "none"}, "notes_on_the_results": {"notes": ["The remaining notes are on the crystal's structure and ground state.", "The ground state's bands, in r²SCAN+rVV10, touch or overlap only slightly, and that functional can close a real gap."]}, "run_times": {"this_property": ["Our DFT code, r²SCAN+rVV10 single point with Bader charges (8 atoms, 336 k-points): 10 s on 16 vCPUs (AMD EPYC)."]}}